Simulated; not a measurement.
{"formula": "CdZnSi2P4", "space_group": "I-4", "property": "piezoelectric response", "method": {"name": "r²SCAN, from the Berry phases and stresses of strained cells, the Born charges and the vibrations at Γ, at 0 K", "program": "dft", "known_error": "In our tests of r²SCAN on three crystals like wurtzite, d₃₃ was 2 to 20% from the measured one, and a soft crystal's coefficients, or those whose electrons' and atoms' parts largely cancel, can be much further off."}, "notes": ["The coefficients are the independent ones of one domain, in Voigt's notation, with x along a and y in the plane of a and b. e is for a held strain, and d for a free crystal.", "The remaining notes are on the crystal's structure and ground state.", "The gap in r²SCAN is typically 20 to 30% too narrow, by our tests."], "caution": "Some of these results are doubtful; see the notes after them.", "structure": {"cell": {"a": 5.527, "c": 10.512}, "sites": [["Cd", "2a", 0, 0, 0], ["Zn", "2c", 0, 0.5, 0.25], ["Si", "2b", 0, 0, 0.5], ["Si", "2d", 0, 0.5, 0.75], ["P", "8g", 0.2183, 0.2385, 0.6304]], "relaxed_in": "r²SCAN", "starting_structure": "a calculated one from the Open Quantum Materials Database"}, "values": {"largest_longitudinal_e_C_per_m2": 0.03, "largest_longitudinal_d_pC_per_N": 0.2, "largest_shear_d_pC_per_N": 1.2, "size_of_hydrostatic_d_pC_per_N": 0.0, "largest_longitudinal_g_mV_m_per_N": 2.3, "largest_thickness_coupling_k2_percent": 0.0, "largest_shear_thickness_coupling_k2_percent": 0.1, "largest_clamped_film_e31f_C_per_m2": 0.09, "largest_harvesting_figure_GPa": 0.1, "e_C_per_m2": {"e14": 0.08, "e15": 0.01, "e31": 0.0, "e36": -0.07}, "d_pC_per_N": {"d14": 1.1, "d15": 0.2, "d31": 0.0, "d36": -1.1}, "elastic_constants_GPa": {"C11": 136, "C12": 60.3, "C13": 67.6, "C33": 128, "C44": 65.9, "C66": 63.1, "C16": 0.1}}, "ground_state": {"method": "r²SCAN", "program": "dft", "energy_above_hull_meV_per_atom": 14, "magnetic_order": "none"}, "notes_on_the_results": {"notes": ["The longitudinal e is largest in size along (x, y, z) = (0.66, 0.48, 0.58), at +0.03 C/m². Of that, −0.75 comes from the electrons with the atoms held, and +0.78 from the atoms' shifts.", "A plate's most nearly longitudinal thickness vibration has a coupling k² of under 0.1%, however the plate is cut. A shear thickness vibration's k² is up to 0.1%, with the normal along (x, y, z) = (0.76, 0.65, 0.00). Its motion is along (x, y, z) = (0.00, 0.00, 1.00), with an e of 0.08 C/m² in size and a stiffness at zero field of 65.9 GPa. The static permittivity along that normal is 11.8.", "In a film that its substrate holds in the plane, the transverse coefficient e₃₁,f, which is the charge on its faces for a stretch in the plane, is up to 0.09 C/m² in size, with the film's normal along (x, y, z) = (0.50, 0.31, 0.81). With that normal, e₃₁,f is −0.09 C/m² for a stretch along (x, y, z) = (0.55, 0.61, −0.57), against +0.04 for one across that. Of the −0.09, +0.04 comes from the electrons with the atoms held, and −0.13 from the atoms' shifts, to which the vibration at 479 cm⁻¹ (55% Si and 45% P, by kinetic energy) gives −0.22. The harvesting figure e₃₁,f²/ε is up to 0.1 GPa, with the normal along (x, y, z) = (0.50, 0.31, 0.81), where the film's relative permittivity is 11.7.", "In size, the largest longitudinal d is 0.2 pC/N, along (x, y, z) = (0.66, 0.48, 0.58). The largest voltage coefficient g of a plate with electrodes on its faces, which is d over the free crystal's permittivity, both along its normal, is 2.3 mV m/N, along (x, y, z) = (0.66, 0.48, 0.58). The largest shear coefficient of any cut is 1.2 pC/N in size, with the field along (x, y, z) = (0.08, 1.00, 0.00), and the shear in the plane normal to the field. The crystal isn't polar, so an equal pressure on all sides gives no polarisation.", "No total e here reaches 0.1 C/m², and two programs' values can differ by 0.02 C/m², so e and the figures that follow from it are rough."]}, "run_times": {"this_property": ["r²SCAN DFPT Γ-point phonons, permittivity and Born charges with their ground state (8 atoms, 5×5×5 k-mesh, further k-points of its own for the field's response): 24 s on 16 vCPUs (AMD EPYC).", "r²SCAN single point with Berry-phase polarisation, 5 runs (8 atoms, 6×6×6 k-mesh): 27 to 62 s each on 4 vCPUs (AMD EPYC), summing to 3.8 min.", "Together these used 21 vCPU-minutes."]}}